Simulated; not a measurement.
{"material": "amorphous Sb₃₆Te₃₄Se₃₀", "nominal_atomic_percent": {"Sb": 36.0, "Se": 30.0, "Te": 34.0}, "how_its_cells_were_made": "A learned potential (a NEP) cooled 6 melts of about 100 atoms (starting temperature 1200 K) at 0.7 to 2.1 K/ps, under 0.3 GPa, and another, PET-MAD, annealed them. VASP, in r²SCAN+rVV10 without spin, then relaxed each glass's atoms and volume at 0 K. The melts were cooled under a load, which was chosen to bring six trial glasses near their measured densities. So fast a quench leaves more disorder than a real glass has, and the composition may really crystallise or unmix.", "cell": "Number 3 of 6. One cell's values scatter about the glass's.", "atoms_in_the_cell": {"Sb": 36, "Se": 30, "Te": 34}, "structure": {"method": "A learned potential's quench, last relaxed in r²SCAN+rVV10 by our DFT code.", "cubic_cell_side_angstrom": 14.91, "positions_angstrom": {"Sb": [[11.84, 8.62, 2.24], [8.04, 4.19, 12.67], [10.22, 4.92, 1.24], [3.01, 12.02, 12.49], [1.96, 1.73, 11.49], [4.79, 5.59, 11.03], [13.79, 2.67, 13.74], [10.23, 14.29, 6.35], [7.94, 8.04, 13.5], [1.41, 10.54, 9.11], [6.74, 11.17, 7.39], [11.8, 4.78, 5.22], [7.2, 7.6, 5.13], [7.1, 1.97, 5.77], [14.05, 14.21, 8.03], [13.86, 3.6, 8.51], [13.05, 8.6, 9.7], [10.33, 0.61, 11.62], [3.84, 14.12, 0.6], [4.19, 8.32, 13.35], [9.94, 12.91, 9.73], [14.69, 7.02, 2.34], [6.95, 2.28, 1.27], [1.43, 10.83, 0.85], [10.68, 0.87, 0.92], [3.72, 13.35, 8.33], [3.83, 7.19, 3.64], [6.07, 10.78, 2.52], [6.58, 1.04, 10.87], [0.68, 6.18, 11.33], [2.07, 14.82, 4.85], [3.85, 10.99, 4.56], [3.77, 2.93, 3.45], [0.21, 3.85, 4.01], [12.23, 9.71, 13.47], [9.38, 12.48, 0.02]], "Se": [[3.41, 7.77, 10.8], [9.92, 6.71, 3.13], [4.56, 5.78, 13.64], [1.9, 3.66, 6.18], [14.32, 9.3, 11.85], [13.87, 10.66, 8.35], [4.21, 14.29, 12.84], [14.29, 6.38, 4.85], [6.03, 2.53, 12.99], [10.04, 2.7, 2.72], [2.35, 12.84, 3.18], [13.35, 10.57, 0.74], [1.95, 11.95, 6.97], [5.11, 11.5, 9.5], [7.67, 5.06, 0.36], [8.11, 14.29, 12.21], [1.38, 1.53, 2.89], [13.27, 2.59, 5.43], [12.12, 7.15, 14.12], [12.19, 5.45, 7.69], [10.9, 12.02, 7.43], [4.4, 2.57, 0.94], [4.09, 11.47, 0.38], [0.87, 12.53, 13.83], [1.72, 12.92, 10.31], [5.44, 12.91, 5.9], [2.04, 8.99, 3.61], [0.26, 7.27, 8.98], [4.59, 0.66, 4.42], [8.6, 2.5, 10.24]], "Te": [[11.57, 13.35, 13.37], [14.24, 11.38, 4.43], [5.69, 8.18, 1.56], [13.12, 4.7, 11.09], [6.55, 14.25, 1.37], [9.21, 7.64, 7.11], [5.24, 2.8, 7.74], [7.93, 14.14, 8.12], [10.48, 2.84, 13.44], [9.44, 3.37, 6.69], [13.47, 0.87, 1.13], [12.05, 1.3, 8.44], [7.24, 7.35, 10.73], [8.62, 13.64, 4.05], [1.29, 1.04, 8.06], [11.83, 10.0, 4.73], [2.09, 4.15, 9.88], [10.9, 13.18, 2.5], [8.16, 10.15, 4.53], [8.82, 10.34, 10.13], [13.47, 4.51, 1.59], [5.05, 8.84, 6.63], [9.59, 9.71, 0.78], [14.28, 0.7, 11.68], [1.61, 8.31, 14.41], [7.63, 10.77, 12.6], [2.66, 6.06, 6.47], [2.19, 5.4, 2.07], [10.29, 6.99, 12.28], [8.58, 5.38, 8.6], [1.61, 3.27, 13.87], [5.35, 5.53, 7.52], [13.54, 13.97, 5.11], [6.66, 3.86, 3.74]]}}, "density": {"method": "The volume that VASP's r²SCAN+rVV10 gave after the learned potential's quench.", "known_error": "It was about 4% under the measured density in 32 chalcogenide glasses and films.", "g_per_cm3": 5.56}, "thermal_conductivity": {"method": "Calculated by the harmonic theory of Allen and Feldman, in r²SCAN+rVV10 without spin, by our plane-wave PAW DFT code. That relaxed the cell's atoms again at its volume, to 0.003 eV/Å, and found its force constants by perturbation theory, at 300 eV and Γ. They were interpolated to 4×4×4 wavevectors. The long-ranged forces of the Born charges are left out in this cell, where the filled and empty levels at that k-point, which may be a defect's, lie within 0.5 eV, and the levels there are smeared by 0.05 eV. A mode's diffusivity sums its couplings to the others by the heat flux, and we gave that sum's delta function a Gaussian's standard deviation of 0.29 meV, which is four spacings of the lower half of the modes. The modes have Bose–Einstein statistics, and the structure is frozen at every temperature. Anharmonicity, the long free paths of sound waves, any electrons' heat and a film's interfaces are left out.", "known_error": "It usually reads low, and it failed its check on changes. For about 35 chalcogenide glasses and films at room temperature, it gave a median of about 0.75 of the measured value, and 0.6 to 1.15 for eight in ten. Most bulk selenides read about 0.7, as did Ge₂Sb₂Te₅, the best-measured film, while one laboratory's films and two Te-rich glasses mostly read high. It followed the changes among bulk Ge–Ga–Se glasses, but among like tellurides it did worse than assuming none. Other temperatures are unchecked, and many such glasses soften or crystallise below 600 K.", "cautions": ["Some of these results are doubtful; see the notes after them."], "at_300_k_w_per_m_k": 0.152, "along_x_y_and_z_at_300_k_w_per_m_k": [0.152, 0.154, 0.15], "by_temperature_w_per_m_k": {"100 K": 0.142, "150 K": 0.148, "200 K": 0.15, "250 K": 0.152, "300 K": 0.152, "400 K": 0.153, "500 K": 0.153, "600 K": 0.153}, "notes_on_the_results": {"cautions": ["In this cell, some interpolated modes away from Γ are imaginary, and are left out."]}}, "notes_on_the_results": {"remarks": ["2 of the 6 melts showed Bragg peaks at first, and ended amorphous only when cooled again, faster."]}, "run_times": ["r²SCAN+rVV10 relaxation, perturbation theory and Allen–Feldman sums in our DFT code (100 atoms): 2,749 s on 16 vCPUs (AMD EPYC)."]}